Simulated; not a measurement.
{"formula": "NbV2Ru3", "space_group": "P4/mmm", "property": "relaxed structure and formation energy", "method": {"name": "r²SCAN", "program": "dft", "known_error": "On alloys and other crystals with few anions or none in our tests, it missed measured formation enthalpies by 0.05 eV per atom and volumes by 1.5% on average. Its competing phases and elements may have used any of our builds. Put on one zero, their energies agreed within 0.13 meV per atom in nine of ten, but about one magnetic run in fifty ended in another state."}, "notes": ["A learned potential took the relaxation's first steps, and DFT finished it. No distortion of lower symmetry was looked for, except any that an order of spins or orbitals brings, so the crystal may be unstable against one.", "In our tests the cohesive energies of 22 transition metals missed by 0.4 eV per atom on average, and a compound carries its elements' errors in proportion.", "The states at the Fermi level are averaged over about 0.1 eV.", "A label such as Ru1 counts that element's sites, in the structure's order.", "The formation energy is relative to bcc Nb, bcc V and hcp Ru.", "Our list of phases has no other structure of this formula, so none was compared."], "values": {"formation_energy_eV_per_atom": -0.325, "energy_above_hull_meV_per_atom": 12, "cohesive_energy_eV_per_atom": 6.1, "band_gap_eV": 0.0, "states_at_fermi_level_per_eV_per_atom": 0.7, "unenhanced_sommerfeld_coefficient_mJ_per_K2_per_mol_of_atoms": 1.65, "density_g_per_cm3": 9.69, "volume_Å3_per_atom": 14.22, "magnetic_order": "none", "dimensions_of_bonding": 3, "is_polar": false, "nearest_neighbours_Å": {"V–Ru": 2.49, "Nb–Ru": 2.89}, "neighbours": {"Nb": "8 Ru at 2.89 Å, 4 Nb at 2.94 Å and 2 V at 3.38 Å", "V": "8 Ru (4 at 2.49 and 4 at 2.61 Å), 5 V (4 at 2.94 and 1 at 3.15 Å) and 1 Nb at 3.38 Å", "Ru1": "8 V at 2.61 Å and 6 Ru (4 at 2.94 and 2 at 2.95 Å)", "Ru2": "4 V at 2.49 Å, 4 Nb at 2.89 Å and 5 Ru (4 at 2.94 and 1 at 2.95 Å)"}, "lowest_mixture_of_other_formulas": [{"formula": "Nb2VRu5", "space_group": "Pbam", "share_of_atoms": 0.533, "formation_energy_eV_per_atom": -0.313, "structure_is_from": "Alexandria"}, {"formula": "V2Ru", "space_group": "I4/mmm", "share_of_atoms": 0.4, "formation_energy_eV_per_atom": -0.374, "structure_is_from": "OQMD"}, {"formula": "NbRu", "space_group": "Immm", "share_of_atoms": 0.067, "formation_energy_eV_per_atom": -0.309, "structure_is_by_analogy": true}], "energy_above_that_mixture_meV_per_atom": 12}, "structure": {"cell": {"a": 2.935, "c": 9.904}, "sites": [["Nb", "1a", 0, 0, 0], ["V", "2g", 0, 0, 0.3408], ["Ru", "1d", 0.5, 0.5, 0.5], ["Ru", "2h", 0.5, 0.5, 0.2026]], "relaxed_in": "r²SCAN", "before_relaxation": {"source": "a calculated one from the Open Quantum Materials Database", "space_group": "P4/mmm", "cell": {"a": 2.944, "c": 9.919}, "sites": [["Nb", "1a", 0, 0, 0], ["V", "2g", 0, 0, 0.3409], ["Ru", "1d", 0.5, 0.5, 0.5], ["Ru", "2h", 0.5, 0.5, 0.2012]]}}, "notes_on_the_results": {"notes": ["The hull is built from a list of measured and predicted phases of these elements, in the same method. Most of those were relaxed by a learned potential and then loosely by DFT, which in a few left the potential's cell as it was. Where a further search of such a phase's structure and magnetic order ended lower and lowers the hull, that result counts.", "The relaxed crystal is itself among the listed phases, one from OQMD.", "No lower state came from starting with parallel or opposed spins."]}, "run_times": {"relaxation_and_ground_state": ["The learned potential PET-OMat, first guess at the structure, which DFT may not use (6 atoms): 7 s on 4 vCPUs (AMD EPYC).", "r²SCAN single point, 10 runs: from 8 s (6 atoms, 512 k-points, light settings) to 29 s (12 atoms, 256 k-points, spin-polarised, light settings) on 4 vCPUs (AMD EPYC), summing to 2.8 min.", "r²SCAN single point (12 atoms, 256 k-points, spin-polarised, light settings): 14 s on 16 vCPUs (AMD EPYC).", "r²SCAN relaxation (6 atoms, 486 k-points, 5 steps): 16 s on 4 vCPUs (AMD EPYC).", "r²SCAN relaxation (6 atoms, 1,014 k-points, 4 steps): 10 s on 16 vCPUs (AMD EPYC).", "r²SCAN single point with band energies (6 atoms, 512 k-points, bands at 247 k-points): 18 s on 4 vCPUs (AMD EPYC).", "Together these used 20 vCPU-minutes."]}}